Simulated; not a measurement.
{"formula": "Co3PdGa4", "space_group": "Pmmm", "property": "relaxed structure and formation energy", "method": {"name": "r²SCAN", "program": "dft", "known_error": "On magnetic metals in our tests, it missed measured formation enthalpies by 0.08 eV per atom and volumes by 2% on average. Its competing phases and elements may have used any of our builds. Put on one zero, their energies agreed within 0.13 meV per atom in nine of ten, but about one magnetic run in fifty ended in another state."}, "notes": ["A learned potential took the relaxation's first steps, and DFT finished it. No distortion of lower symmetry was looked for, except any that an order of spins or orbitals brings, so the crystal may be unstable against one.", "The hull is built from a list of measured and predicted phases of these elements, in the same method. Most of those were relaxed by a learned potential and then loosely by DFT, which in a few left the potential's cell as it was.", "In our tests the cohesive energies of 22 transition metals missed by 0.4 eV per atom on average, and a compound carries its elements' errors in proportion.", "The states at the Fermi level are averaged over about 0.1 eV.", "A label such as Co1 counts that element's sites, in the structure's order.", "Our list of phases has no other structure of this formula, so none was compared.", "r²SCAN puts the magnetic metals Cr, Fe and Co too low in energy beside many of their compounds, so one that has been made can seem unstable, most of all where that element is among its competing phases. In our tests, the formation energies of CoSb, Co₂P, Zr₂Co, HfCo₂, FeGe, FeSi and Cr₃Si lay about 0.1 to 0.2 eV per atom above measured ones, but those of Pt's alloys with Cr or Fe (CrPt₃, FePt, FePt₃ and Fe₃Pt) lay about as far below.", "r²SCAN can give a metal moments that are too large, or that the real one lacks, and can choose the wrong order."], "caution": "Some of these results are doubtful; see the notes after them.", "values": {"formation_energy_eV_per_atom": -0.251, "energy_above_hull_meV_per_atom": 55, "cohesive_energy_eV_per_atom": 3.96, "band_gap_eV": 0.0, "states_at_fermi_level_per_eV_per_atom": 0.28, "unenhanced_sommerfeld_coefficient_mJ_per_K2_per_mol_of_atoms": 0.65, "density_g_per_cm3": 9.32, "volume_Å3_per_atom": 12.52, "magnetic_order": "antiferromagnetic", "kind_of_order_is_decided_in_this_method": false, "net_moment_μB_per_formula_unit": 0.0, "dimensions_of_bonding": 3, "is_polar": false, "nearest_neighbours_Å": {"Co–Ga": 2.43, "Pd–Ga": 2.54}, "neighbours": {"Co1": "8 Ga (4 at 2.43 and 4 at 2.54 Å) and 2 Co at 2.87 Å", "Co2": "8 Ga (2 at 2.53 and 6 at 2.54 Å), 4 Co (2 at 2.87 and 2 at 2.96 Å) and 2 Pd at 2.95 Å", "Pd": "8 Ga (4 at 2.54 and 4 at 2.64 Å), 2 Pd at 2.87 Å and 4 Co at 2.95 Å", "Ga1": "8 Co at 2.54 Å and 6 Ga at 2.87 Å", "Ga2": "4 Co at 2.53 Å, 4 Pd at 2.54 Å and 2 Ga at 2.87 Å", "Ga3": "6 Co (2 at 2.43 and 4 at 2.54 Å), 2 Pd at 2.64 Å and 4 Ga at 2.87 Å"}, "lowest_mixture_of_other_formulas": [{"formula": "CoGa", "space_group": "Pm-3m", "share_of_atoms": 0.75, "formation_energy_eV_per_atom": -0.189, "structure_is_from": "the Materials Project"}, {"formula": "PdGa", "space_group": "P2_13", "share_of_atoms": 0.25, "formation_energy_eV_per_atom": -0.656, "structure_is_from": "the Materials Project"}], "energy_above_that_mixture_meV_per_atom": 55}, "structure": {"cell": {"a": 2.87, "b": 4.182, "c": 8.347}, "sites": [["Co", "1a", 0, 0, 0], ["Co", "2r", 0, 0.5, 0.2507], ["Pd", "1c", 0, 0, 0.5], ["Ga", "1f", 0.5, 0.5, 0], ["Ga", "1h", 0.5, 0.5, 0.5], ["Ga", "2s", 0.5, 0, 0.2348]], "relaxed_in": "r²SCAN", "before_relaxation": {"source": "a calculated one from the Alexandria database", "space_group": "Pmmm", "cell": {"a": 2.973, "b": 4.156, "c": 8.29}, "sites": [["Co", "1a", 0, 0, 0], ["Co", "2r", 0, 0.5, 0.2493], ["Pd", "1c", 0, 0, 0.5], ["Ga", "1f", 0.5, 0.5, 0], ["Ga", "1h", 0.5, 0.5, 0.5], ["Ga", "2s", 0.5, 0, 0.2349]]}}, "notes_on_the_results": {"notes": ["The formation energy is relative to ferromagnetic fcc Co (lower in r²SCAN than its usual form), fcc Pd (ferromagnetic in r²SCAN, unlike the real metal; the moments lower that metal by about 10 meV per Pd atom) and α-Ga.", "The magnetic order is undecided, since the lowest states are too close to rank with confidence.", "Against the structure on which the magnetic orders were first compared, the lowest one's relaxation strains the crystal by up to 2.8%."]}, "run_times": {"relaxation_and_ground_state": ["The learned potential PET-OMat, first guess at the structure, which DFT may not use (8 atoms): 8 s on 4 vCPUs (Intel Xeon).", "r²SCAN single point, 8 runs (8 atoms): from 9 s (80 k-points, spin-polarised) to 25 s (440 k-points, spin-polarised, light settings) on 4 vCPUs, summing to 1.9 min.", "r²SCAN single point, 15 runs (spin-polarised): from 10 s (16 atoms, 220 k-points, light settings) to 32 s (16 atoms, 224 k-points, light settings) on 16 vCPUs, summing to 4.3 min.", "r²SCAN relaxation, 9 runs (spin-polarised): from 12 s (8 atoms, 378 k-points, 6 steps) to 33 s (16 atoms, 480 k-points, 4 steps) on 16 vCPUs (AMD EPYC), summing to 3.0 min.", "r²SCAN single point, 3 runs (16 atoms, 240 k-points, spin-polarised, light settings): 23 to 30 s each on 16 vCPUs (AMD EPYC), summing to 82 s.", "r²SCAN single point with band energies (16 atoms, 480 k-points, bands at 204 k-points, spin-polarised): 35 s on 16 vCPUs (AMD EPYC).", "Together these used 2.6 vCPU-hours."]}}